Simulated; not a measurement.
{"formula": "CsPb2PdBr8", "space_group": "P-1", "property": "magnetic ground state among collinear orders", "method": {"name": "r²SCAN+rVV10", "program": "dft", "known_error": "On insulators without a U in our tests, it told rightly whether a magnet has a net moment or is an antiferromagnet in 124 of 135, missed measured ordered moments by 0.4 μB on average, and gave an order to 9 of 22 that really have none. Its competing phases and elements may have used any of our builds. Put on one zero, their energies agreed within 0.13 meV per atom in nine of ten, but about one magnetic run in fifty ended in another state."}, "notes": ["The moments are spins alone, and a site's is that within a sphere whose radius is about 0.4 of its atom's shortest bond.", "A label such as Br3 counts that element's sites, in the structure's order.", "The values with spin–orbit coupling rest on a further run, with no atom moved and the spins started along c. All the others leave it out.", "Without a U, the gap in r²SCAN+rVV10 of a compound with moments on an open d shell can be several times too narrow."], "caution": "Some of these results are doubtful; see the notes after them.", "structure": {"cell": {"a": 6.77, "b": 6.95, "c": 8.974, "alpha": 67.77, "beta": 86.78, "gamma": 78.54}, "sites": [["Cs", "1a", 0, 0, 0], ["Pb", "2i", 0.4864, 0.6273, 0.7215], ["Pd", "1b", 0, 0, 0.5], ["Br", "2i", 0.0302, 0.675, 0.7549], ["Br", "2i", 0.2721, 0.1098, 0.6015], ["Br", "2i", 0.2744, 0.7488, 0.3776], ["Br", "2i", 0.4441, 0.2504, 0.0085]], "relaxed_in": "r²SCAN+rVV10", "starting_structure": "a calculated one from the Alexandria database"}, "values": {"magnetic_order": "antiferromagnetic", "kind_of_order_is_decided_in_this_method": true, "net_moment_μB_per_formula_unit": 0.0, "site_moments_μB": {"Pd": [0.48, -0.48], "Br3": [0.13, -0.13]}, "with_spin_orbit": {"sizes_of_spin_moments_μB": {"Pd": 0.47}}, "without_it_on_the_same_k_points": {"sizes_of_spin_moments_μB": {"Pd": 0.48}}, "list_of_orders": [{"order": "the ground state's order (spins opposed in all of the Pd–Pd pairs at 6.77 Å, none at 6.95 Å and none at 8.97 Å)", "energy_meV_per_magnetic_atom": -4.0}, {"order": "spins opposed in all of the Pd–Pd pairs at 6.77 Å, all at 6.95 Å and all at 8.97 Å", "energy_meV_per_magnetic_atom": -3.8}, {"order": "spins opposed in none of the Pd–Pd pairs at 6.77 Å, all at 6.95 Å and none at 8.97 Å", "energy_meV_per_magnetic_atom": -2.9}, {"order": "spins opposed in all of the Pd–Pd pairs at 6.77 Å, none at 6.95 Å and all at 8.97 Å", "energy_meV_per_magnetic_atom": -2.5}, {"order": "parallel spins", "energy_meV_per_magnetic_atom": 0}]}, "ground_state": {"method": "r²SCAN+rVV10", "program": "dft", "energy_above_hull_meV_per_atom": 51}, "notes_on_the_results": {"notes": ["By their coarse meshes of k-points, the list's energies can be several meV off.", "Spins are opposed in all of the Pd–Pd pairs at 6.77 Å and in none at 6.95 Å. The spins form alternating (100) layers, 6.6 Å apart. With its spins parallel, the net moment is 1.00 μB per formula unit, which counts the spin outside the spheres too.", "This is the lowest state found from 13 collinear starts. The list's distances and energies, per Pd, are from rougher runs with fewer k-points, on the structure relaxed from parallel spins. With the full k-points, and relaxed only where that promised a gain, this state lies 3.9 meV per Pd below parallel spins. Relaxing this order promised next to no gain, so its structure is the one to which the parallel start relaxed. The list leaves out further states, from −2.4 up."]}}